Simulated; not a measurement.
{"formula": "Mn3Ir", "space_group": "Pm-3m", "property": "surface energy and work function", "of": {"face": "(1 1 1)", "termination": "Mn3Ir, with Mn3Ir at 2.20 Å beneath it as cut"}, "method": {"name": "r²SCAN on a slab", "program": "dft", "known_error": "In our r²SCAN tests on four faces of Fe and Ni, work functions were 0.25 to 1.0 eV too low, and Fe's mean surface energy matched measurement; other magnets' are untested."}, "notes": ["The slab was started in the crystal's magnetic order, and no other was tried at the face.", "The surface stress is rough: in our test on one face of a metal, it went from 0.8 to 1.9 N/m with the mesh and the thickness.", "The moments are sizes, for each element's outermost atoms, however deep those lie. Each is within a sphere whose radius is about 0.4 of its atom's shortest bond, so a change in that bond at the face changes the value by that alone.", "The cut breaks 23.8 Mn–Ir (2.68 to 2.73 Å) and 23.8 Mn–Mn (2.68 to 2.73 Å) bonds per nm², for the two new faces together.", "The slab is bare and stoichiometric. A learned potential (PET-OMat) chose its cut and starting positions, from which r²SCAN relaxed it. A reconstruction may have been missed, and no other thickness was tried.", "The values leave out spin–orbit coupling.", "The remaining notes are on the crystal's structure and ground state.", "r²SCAN can give a metal moments that are too large, or that the real one lacks, and can choose the wrong order.", "r²SCAN's large moments on Mn made several metals' volumes over 5% too large in our tests."], "caution": "The crystal's structure or ground state is in some doubt; see the notes after the results.", "values": {"surface_energy_J_per_m2": 1.93, "work_function_eV": 4.66, "tensile_surface_stress_averaged_over_directions_N_per_m": 1.1, "outer_atoms_move_out_from_slab_middle_A": {"Mn": {"least": -0.04, "greatest": 0.1}, "Ir": -0.12}, "moment_within_spheres_of_topmost_atoms_μB": {"Mn": 3.95}, "their_moment_within_spheres_in_the_crystal_μB": {"Mn": 3.67}}, "structure": {"cell": {"a": 3.817}, "sites": [["Mn", "3c", 0, 0.5, 0.5], ["Ir", "1a", 0, 0, 0]], "relaxed_in": "r²SCAN", "starting_structure": "a calculated one from the Alexandria database", "slab": {"atoms": 20, "thickness_A": 11.0, "surface_cell": {"a": 5.37, "b": 5.37, "gamma": 61.1}}}, "ground_state": {"method": "r²SCAN", "program": "dft", "energy_above_hull_meV_per_atom": 0, "magnetic_order": "ferrimagnetic"}, "notes_on_the_results": {"notes": ["The remaining notes are on the crystal's structure and ground state.", "A non-collinear magnetic order, of which none was calculated, is likely to be lower.", "In its magnetic order, a distortion strains the crystal by up to 2.3%, which is averaged out in the structure that is given."]}, "run_times": {"this_property": ["The learned potential PET-OMat, first guess at the structure, which DFT may not use (4 atoms): 11 s on 4 vCPUs (AMD EPYC).", "The learned potential PET-OMat, screening and relaxations of candidate slabs, 3 runs (at most 96 atoms): from 28 s (1 face) to 67 s (8 faces) on 16 vCPUs (AMD EPYC), summing to 2.1 min.", "r²SCAN relaxation in a fixed cell, 4 runs (spin-polarised, cell with vacuum): from 1.9 min (20 atoms, 49 k-points, 5 steps) to 7.0 min (32 atoms, 35 k-points, 5 steps) on 16 vCPUs (AMD EPYC), summing to 13 min.", "r²SCAN single point, 5 runs (spin-polarised): from 72 s (20 atoms, 121 k-points, cell with vacuum) to 4.5 min (32 atoms, 80 k-points, cell with vacuum) on 16 vCPUs (AMD EPYC), summing to 11 min.", "r²SCAN single point, 3 runs (4 atoms, spin-polarised): from 75 s (3,570 k-points) to 2.1 min (3,630 k-points) on 4 vCPUs (AMD EPYC), summing to 5.4 min.", "Together these used 7.3 vCPU-hours.", "These runs were for 4 cuts of its faces together."]}}